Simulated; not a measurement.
{"formula": "La5CoGa", "space_group": "C2/c", "property": "electric field gradients and quadrupole couplings", "method": {"name": "r²SCAN", "program": "dft", "known_error": "In our tests on 74 crystals, none a known magnet or with a U, 83 quadrupole couplings lay typically 10% from the measured ones, but small ones can be far off, and in four salts with nearly degenerate d orbitals Fe's Mössbauer splittings were mostly 1.6 to 3 times too large."}, "notes": ["The gradients are for atoms at rest. Vzz is the tensor's principal value of largest size. A coupling is the size of eQVzz/h, for the isotope's tabulated quadrupole moment Q (Stone, IAEA, INDC(NDS)-0833, 2021). A site's number counts its element's sites in the structure's order.", "At La1, La2, La3 and Co, a coarser mesh of k-points may change the gradient by up to a quarter, or by 0.04 × 10²¹ V/m² where it is small.", "The gradients are those of the magnetic state, whose order, uneven filling of the orbitals or slight distortion can give a site a gradient or an asymmetry that the structure's symmetry forbids. Where it makes a site's atoms differ, the largest is given. An NQR line leaves out the hyperfine field of that order, which would split it.", "The remaining notes are on the crystal's structure and ground state.", "r²SCAN puts the magnetic metals Cr, Fe and Co too low in energy beside many of their compounds, so one that has been made can seem unstable, most of all where that element is among its competing phases."], "caution": "Some of these results are doubtful; see the notes after them.", "values": {"sites": {"La1": {"Vzz_1e21_V_per_m2": 17.1, "asymmetry": 0.79, "isotope": "139La", "quadrupole_coupling_size_MHz": 85.1, "highest_NQR_line_MHz": 17.0}, "La2": {"Vzz_1e21_V_per_m2": -11.5, "asymmetry": 0.33, "isotope": "139La", "quadrupole_coupling_size_MHz": 57.3, "highest_NQR_line_MHz": 12.1}, "La3": {"Vzz_1e21_V_per_m2": 11.0, "asymmetry": 1.0, "isotope": "139La", "quadrupole_coupling_size_MHz": 54.6, "highest_NQR_line_MHz": 10.5}, "Co": {"Vzz_1e21_V_per_m2": 12.8, "asymmetry": 0.16, "isotope": "59Co", "quadrupole_coupling_size_MHz": 130, "highest_NQR_line_MHz": 27.7}, "Ga": {"Vzz_1e21_V_per_m2": 3.77, "asymmetry": 0.27, "Vzz_axis": "at 90° to its shortest bond (to La)", "isotope": "69Ga", "quadrupole_coupling_size_MHz": 15.6, "highest_NQR_line_MHz": 7.88}}}, "structure": {"cell": {"a": 10.338, "b": 7.205, "c": 11.677, "beta": 105.55}, "sites": [["La", "4e", 0, 0.0412, 0.25], ["La", "8f", 0.103, 0.309, 0.5415], ["La", "8f", 0.2373, 0.2143, 0.1405], ["Co", "4a", 0, 0, 0], ["Ga", "4e", 0, 0.472, 0.25]], "relaxed_in": "r²SCAN", "starting_structure": "a calculated one from the Alexandria database"}, "ground_state": {"method": "r²SCAN", "program": "dft", "energy_above_hull_meV_per_atom": 99, "magnetic_order": "ferromagnetic", "kind_of_order_is_decided_in_this_method": false}, "notes_on_the_results": {"notes": ["By Löwdin's projections, Ga's p orbital along the axis of Vzz holds 0.76 electrons, and the two across it 0.80 each on average. These counts move charge from anions to cations, so they compare only between sites with like neighbours, and to about 0.03 electron. In our tests an imbalance of under 0.2 electron followed the gradient poorly.", "Where the asymmetry is near 1, Vzz's sign and axis say little.", "The remaining notes are on the crystal's structure and ground state.", "DFT often gives a metal weak moments that the real one lacks, so this one's may not be real."]}, "run_times": {"this_property": ["r²SCAN single point with electric field gradients, 2 runs (14 atoms, spin-polarised): 2.3 min (256 k-points) and 5.2 min (500 k-points) on 16 vCPUs (Intel Xeon).", "r²SCAN single point (14 atoms, 256 k-points, spin-polarised): 3.6 min on 16 vCPUs (Intel Xeon).", "Together these used 3.0 vCPU-hours."]}}